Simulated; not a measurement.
{"formula": "HgCrBr3", "space_group": "R-3", "property": "effective masses", "method": {"name": "r²SCAN+U+rVV10 without spin–orbit coupling or phonons, as the bare bands' conductivity masses, averaged over each edge's carriers at 300 K", "program": "The DFT code and BoltzTraP2 26.3.1"}, "notes": ["A carrier's mass is the harmonic mean over directions.", "The distance to the next band is the least at one k-point, among the states within 0.1 eV of the edge.", "A density-of-states mass is that of one band with both spins which would hold as many carriers.", "The moments are held in their order, which a real crystal may have lost at 300 K. Another order, even of nearly the same energy, can halve or double a heavy mass.", "These masses can depend strongly on the U, and with the same U two codes differed by a quarter in one of our tests. Real carriers in such a crystal may hop as small polarons, which are left out.", "Coordinates of k are in the reciprocal axes of the conventional cell.", "The remaining notes are on the crystal's structure and ground state.", "In our tests on five chlorides and bromides, the gap in r²SCAN with a U was up to 1.5 eV too narrow.", "r²SCAN+U+rVV10 can choose the wrong magnetic order, or give one to a crystal that really has none."], "caution": "Some of these results are doubtful; see the notes after them.", "values": {"electron_mass_mₑ": 4.0, "electron_masses_by_direction_mₑ": {"in the ab plane": 4.5, "along c": 3.3}, "electron_density_of_states_mass_mₑ": 6.3, "effective_density_of_conduction_states_at_300_K_per_cm3": 4e+20, "conduction_bottom_at": "near k = (0.2, 0.19, 0.24)", "distance_to_the_next_conduction_band_of_its_spin_eV": 0.0, "distance_to_the_conduction_bottom_of_the_other_spin_eV": 1.24, "hole_mass_mₑ": 0.64, "hole_masses_by_direction_mₑ": {"in the ab plane": 0.44, "along c": 7.6}, "hole_density_of_states_mass_mₑ": 0.78, "effective_density_of_valence_states_at_300_K_per_cm3": 1.7e+19, "valence_top_at": "Γ", "distance_to_the_next_valence_band_of_its_spin_eV": 1.36, "distance_to_the_valence_top_of_the_other_spin_eV": 0.02}, "structure": {"cell": {"a": 6.308, "c": 26.771}, "sites": [["Hg", "6c", 0, 0, 0.1638], ["Cr", "6c", 0, 0, 0.333], ["Br", "18f", 0.0012, 0.3515, 0.0541]], "relaxed_in": "r²SCAN+U+rVV10 (U = 1 eV on Cr)", "starting_structure": "a calculated one from the Alexandria database"}, "ground_state": {"method": "r²SCAN+U+rVV10", "program": "dft", "energy_above_hull_meV_per_atom": 82, "magnetic_order": "ferromagnetic", "kind_of_order_is_decided_in_this_method": false}, "notes_on_the_results": {"notes": ["The gap of these bands, 0.45 eV, is well under HSE06's, 0.80, but HSE06 can overstate the gaps of such compounds, so either may be the nearer.", "The real crystal may be a metal, without these band edges.", "The remaining notes are on the crystal's structure and ground state.", "The magnetic order is undecided, since the lowest states are too close to rank with confidence.", "The gap depends on the order: in r²SCAN+U+rVV10 and on the same k-points, another state, with opposed spins and no net moment, has a gap that is 0.05 eV wider."], "on_the_method": {"known_error": "We have no test on magnets or on bands as narrow as its electrons', whose masses depend strongly on the functional and the U, and whose real carriers often hop as small polarons."}}, "run_times": {"this_property": ["r²SCAN+U+rVV10 single point with band energies, 6 runs (10 atoms, 196 k-points, spin-polarised): from 13 s (bands at 1 k-point) to 2.3 min (bands at 320 k-points) on 16 vCPUs (Intel Xeon), summing to 5.2 min.", "BoltzTraP2, band interpolation and Boltzmann transport (10 atoms, 6 bands, 525 irreducible k-points): 5 s on 4 vCPUs (AMD EPYC).", "Together these used 83 vCPU-minutes."]}}